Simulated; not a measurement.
{"formula": "K3MnO4", "space_group": "I-42m", "property": "Bader charges", "method": {"name": "r²SCAN+U (U = 1.7 eV on Mn), with Bader's analysis of the density", "program": "our DFT code", "known_error": "In our tests on over 100 crystals, our DFT code's and VASP's mean charges of an element differed by 0.01 e in the median, and by about 0.3 e at most, in perchlorates, where our DFT code's match a calculation with all the electrons."}, "notes": ["A Bader charge is not an oxidation state: in a salt it's usually smaller, and in an alloy it also counts how the atoms share the space.", "Our own script averages the atoms' charges, and gives any maximum of the density on a bond between two like atoms of a non-metal or metalloid to those atoms.", "The remaining notes are on the crystal's structure and ground state.", "A real form can lie above another if it is made at high pressure or temperature. DFT can also misrank two forms, as r²SCAN puts rutile above anatase, and hcp Co above bcc.", "In our tests on oxides, the gap in r²SCAN with a U missed measured ones by 0.5 eV on average, and was about as often too wide as too narrow.", "r²SCAN+U can choose the wrong magnetic order, or give one to a crystal that really has none."], "caution": "The crystal's structure or ground state is in some doubt; see the notes after the results.", "structure": {"cell": {"a": 6.497, "c": 6.925}, "sites": [["K", "2a", 0, 0, 0], ["K", "4d", 0, 0.5, 0.25], ["Mn", "2b", 0, 0, 0.5], ["O", "8i", 0.1516, 0.1516, 0.3599]], "relaxed_in": "r²SCAN+U (U = 1.7 eV on Mn)", "starting_structure": "a calculated one from the Materials Project"}, "values": {"mean_charges_e": {"K": 0.85, "Mn": 1.95, "O": -1.13}, "mean_basin_volumes_Å3": {"K": 20.7, "Mn": 7.9, "O": 19.0}}, "ground_state": {"method": "r²SCAN+U", "program": "our DFT code", "energy_above_hull_meV_per_atom": 67, "magnetic_order": "antiferromagnetic"}, "notes_on_the_results": {"notes": ["The remaining notes are on the crystal's structure and ground state.", "The crystal lies 67 meV per atom above another structure of this formula, one built by analogy with a form of K₃CrO₄, in space group Pnma."]}, "run_times": {"this_property": ["Our DFT code, r²SCAN+U single point with Bader charges (16 atoms, 128 k-points, spin-polarised): 52 s on 4 vCPUs (AMD EPYC)."]}}